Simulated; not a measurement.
{"property": "binding energies and charge levels of a defect pair", "host": "silicon", "formula": "Si", "space_group": "Fd-3m", "defect": "Se on a site of Si next to an interstitial F", "symbol": "Se_Si–F_i", "method": "The defects' values and the gaps are calculated by DFT, and not measured. The main ones are the hybrid HSE06's, with r²SCAN's beside them where those were obtained. The program is the DFT code, a plane-wave PAW code, at 420 eV, with one mean-value k-point in each supercell. In every functional the cell is held at r²SCAN's lattice, and the host's sites and the distances between them are r²SCAN's. At each charge r²SCAN relaxed many starts in the small cell (sites, bonds made or broken, spins and random moves), and the best of those in the main cell. HSE06 then relaxed the best few at the charges that might be stable, with further starts where a carrier might settle on one atom. In the main cell the lowest states' energies add r²SCAN's change from that k-point to a 2×2×2 mesh. Charged cells have Kumagai and Oba's correction (Phys. Rev. B 89, 195205), by our own code, with the static permittivity. Band edges are the perfect crystal's in the same functional, a hybrid's from a coarse mesh plus r²SCAN's change to a fine one, and they aren't shifted to the measured gap. As a check of the size, r²SCAN's lowest structures were relaxed again in the large cell. There is no spin–orbit coupling, dispersion term or vibrational energy. Each run's spin is collinear and fixed. Open shells with no net spin were tried only on dangling bonds in a covalent crystal, or where some moments had turned over by themselves. Holes on separate anions were mostly tried only with parallel spins, so their net spin is undecided.", "known_error": "Against 60 measured levels of pairs, most of them in Si and none a deep one in an oxide, this method's HSE06 missed by 0.09 eV on average and by at most 0.42, so close levels or spins may be in the wrong order, and 14 of the 60 came out metastable or at or beyond a band's edge. Against 18 measured binding energies HSE06 missed by 0.21 eV on average and by at most 0.74, nearly always binding too strongly. Other functionals' values weren't checked against measurements. Levels in wide-gap oxides and nitrides are probably less sure, since they move with the share of exact exchange. The large cell moved about 95% of r²SCAN's levels and bindings by 0.09 eV or less, though it tends to move a layered host's further. Searching 61 defects again, with three times the random moves, found a lower state in HSE06 for 5 of them, by 0.2 to 0.5 eV, and at 7 of 183 stable charges.", "definitions": "The two parts are nearest neighbours of their kinds of site, and an interstitial lies beside its partner or on an atom beside it. A binding energy is the separate parts' energy less the pair's, so it's positive where they attract. At a fixed charge the parts share it in the cheapest way that their counted states allow, which may leave a hole (h⁺) or an electron (e⁻) to the crystal. At a given Fermi level each has its own stable charge, and electrons come and go at that level. A neutral defect is the lowest of its neutral state and its charged ones with their carriers given to the crystal, at the band's edge or self-trapped. Each charge has the lowest sites, shape and spin that were found for it, so a level may join states on unlike sites. Levels are thermodynamic. Stable charges, structures and unlabelled values are HSE06's. A level at or just beyond an edge is of a localised state, and may lie inside the real gap, above all where HSE06's is too narrow. Another functional's values are for the same charges, from its own valence band, and may lie outside its own gap. They're left out where no such state was obtained in it, or its lowest isn't counted. A state isn't counted if a carrier has over 30% of its weight spread on the far half of the atoms, so shallow, hydrogen-like levels are missing, and such a donor or acceptor shows as charged across the gap. Nor is one in which the host breaks down at an extreme charge, by joining its anions with more holes than the parts bring or by further atoms leaving their sites, though most that have a milder charge's shape do count, as do most pairs with v_O at +2. Such states weren't searched in full. A state's energy is its cell's less the perfect cell's, with its electrons exchanged at the valence band's top and no reservoir for its atoms. Its nearest atoms are in Å from its middle. An atom's moment is the spin in its share of the cell, which can be a neighbour's dangling bond's. A small v is a vacancy.", "notes_with_values_in_HSE06_unless_they_name_another_method": [], "band_gap_eV": {"HSE06": 1.14, "r2SCAN": 0.77}, "binding_energies": {"at_fixed_charge": [{"reaction": "Se_Si(0) + F_i(+1) → Se_Si–F_i(+1)", "binding_eV": {"HSE06": 1.57, "r2SCAN": 1.36, "r2SCAN_in_the_large_cell": 1.35}}, {"reaction": "Se_Si(+1) + F_i(-1) → Se_Si–F_i(0)", "binding_eV": {"HSE06": 1.19, "r2SCAN": 1.14, "r2SCAN_in_the_large_cell": 1.18}}], "by_fermi_level_in_HSE06": [{"fermi_level": "the valence band's top", "reaction": "Se_Si(+2) + F_i(+1) + 2 e⁻ → Se_Si–F_i(+1)", "binding_eV": {"HSE06": 0.13}}, {"fermi_level": "mid-gap", "reaction": "Se_Si(+1) + F_i(+1) + e⁻ → Se_Si–F_i(+1)", "binding_eV": {"HSE06": 1.24}}, {"fermi_level": "the conduction band's bottom", "reaction": "Se_Si(0) + F_i(-1) → Se_Si–F_i(0) + e⁻", "binding_eV": {"HSE06": 0.95}}], "between_neutral_defects_in_HSE06": {"binding_eV": {"HSE06": 1.63}, "with_their_carriers_in_the_crystal": ["F_i(+1)"]}}, "stable_charges_in_HSE06": [1, 0], "charge_transition_levels": [{"transition": "(+1/0)", "above_valence_band_eV": {"HSE06": 1.08, "r2SCAN": 0.73, "r2SCAN_in_the_large_cell": 0.72}, "below_conduction_band_in_HSE06_eV": 0.06}], "parts_alone": {"Se_Si": {"stable_charges_in_HSE06": [2, 1, 0], "charge_transition_levels": [{"transition": "(+2/+1)", "above_valence_band_eV": {"HSE06": 0.54, "r2SCAN": 0.22, "r2SCAN_in_the_large_cell": 0.22}, "below_conduction_band_in_HSE06_eV": 0.61}, {"transition": "(+1/0)", "above_valence_band_eV": {"HSE06": 0.9, "r2SCAN": 0.58, "r2SCAN_in_the_large_cell": 0.57}, "below_conduction_band_in_HSE06_eV": 0.24}]}, "F_i": {"stable_charges_in_HSE06": [1, -1], "charge_transition_levels": [{"transition": "(+1/-1)", "above_valence_band_eV": {"HSE06": 0.8, "r2SCAN": 0.55, "r2SCAN_in_the_large_cell": 0.56}, "below_conduction_band_in_HSE06_eV": 0.34}]}}, "states": [{"method": "HSE06, with r²SCAN's change to the finer mesh in its energy", "charge": 3, "stable_for_fermi_levels_eV": null, "net_spin_μB": 0, "structure": "One Se lies on a 4-fold site of Si, with 4 Si at 2.44 to 2.55 Å and 1 F at 2.90 Å. One F lies between the sites, with 2 Si at 1.71 to 1.82 Å. Those two atoms are 2.90 Å apart. Of the host's other atoms, these have drawn apart: Si–Si from 2.36 to 3.47 Å.", "energy_eV": {"HSE06": -5640.93}, "of_which_Kumagai_Oba_correction_eV": 1.067}, {"method": "HSE06, with r²SCAN's change to the finer mesh in its energy", "charge": 2, "stable_for_fermi_levels_eV": null, "net_spin_μB": 1, "structure": "One F lies between the sites, with 2 Si at 1.76 to 1.82 Å. One Se lies on a 4-fold site of Si, with 4 Si at 2.45 to 2.56 Å and 1 F at 2.85 Å. Those two atoms are 2.85 Å apart. Of the host's other atoms, these have drawn apart: Si–Si from 2.36 to 3.51 Å. Its largest moments, in μB, are 0.36 on Si.", "energy_eV": {"HSE06": -5640.851}, "of_which_Kumagai_Oba_correction_eV": 0.51}, {"method": "HSE06, with r²SCAN's change to the finer mesh in its energy", "charge": 1, "stable_for_fermi_levels_eV": [0.0, 1.08], "net_spin_μB": 0, "structure": "One Se lies between the sites, with 6 Si at 2.40 to 3.04 Å and 1 F at 2.50 Å. One F lies between the sites, with 1 Si at 1.61 Å. A 4-fold site of Si is empty, 1.30 Å from the Se and 1.20 Å from the F. Those two atoms are 2.50 Å apart.", "energy_eV": {"HSE06": -5641.674}, "of_which_Kumagai_Oba_correction_eV": 0.148, "nearest_atoms": ["Se -0.75 0.71 0.74", "F 0.75 -0.67 -0.72", "Si 1.64 -1.65 -1.64", "Si -1.51 -1.44 1.49", "Si -1.50 1.47 -1.41", "Si 1.40 1.47 1.49", "Si -2.83 -0.03 2.82", "Si -2.83 2.79 0.00", "Si -0.01 2.79 2.82", "Si 2.84 -0.07 -2.86", "Si 2.83 -2.86 -0.05", "Si 0.04 -2.86 -2.83"], "next_state_found": {"method": "HSE06, with r²SCAN's change to the finer mesh in its energy", "higher_by_eV": {"HSE06": 0.14}, "net_spin_μB": 0, "structure": "One Se lies on a 4-fold site of Si, with 4 Si at 2.45 to 2.93 Å. One F lies between the sites, with 1 Si at 1.70 Å. Those two atoms are 4.62 Å apart."}}, {"method": "HSE06, with r²SCAN's change to the finer mesh in its energy", "charge": 0, "stable_for_fermi_levels_eV": [1.08, 1.14], "net_spin_μB": 1, "structure": "One Se lies between the sites, with 6 Si at 2.40 to 3.05 Å and 1 F at 2.50 Å. One F lies between the sites, with 1 Si at 1.61 Å. A 4-fold site of Si is empty, 1.27 Å from the Se and 1.24 Å from the F. Those two atoms are 2.50 Å apart. No atom near it has a moment of 0.1 μB.", "energy_eV": {"HSE06": -5640.593}, "of_which_Kumagai_Oba_correction_eV": 0, "nearest_atoms": ["Se -0.76 0.64 0.76", "F 0.78 -0.58 -0.78", "Si 1.63 -1.66 -1.62", "Si -1.54 -1.49 1.54", "Si 1.39 1.43 1.54", "Si -1.54 1.43 -1.39", "Si 2.85 -0.11 -2.85", "Si -2.84 -0.06 2.85", "Si -0.03 2.75 2.85", "Si -2.84 2.75 0.03", "Si 0.01 -2.87 -2.79", "Si 2.79 -2.87 -0.01"], "next_state_found": {"method": "HSE06, with r²SCAN's change to the finer mesh in its energy", "higher_by_eV": {"HSE06": 0.1}, "net_spin_μB": 1, "structure": "One Se lies on a 4-fold site of Si, with 4 Si at 2.47 to 2.93 Å. One F lies between the sites, with 1 Si at 1.71 Å. Those two atoms are 4.64 Å apart. Its largest moments, in μB, are 0.10 on Si, 0.10 on Si and 0.10 on Si."}}, {"method": "HSE06, with r²SCAN's change to the finer mesh in its energy", "charge": -1, "stable_for_fermi_levels_eV": null, "net_spin_μB": 0, "structure": "One Se lies on a 4-fold site of Si, with 4 Si at 2.47 to 2.95 Å. One F lies between the sites, with 1 Si at 1.72 Å. Those two atoms are 4.66 Å apart.", "energy_eV": {"HSE06": -5639.201}, "of_which_Kumagai_Oba_correction_eV": 0.027}], "search": {"charges_tried": [-3, -2, -1, 0, 1, 2, 3], "r2SCAN_relaxations_in_the_small_cell": 407, "r2SCAN_relaxations_in_the_main_cell": 35, "HSE06_relaxations": 13}, "host_crystal": {"lattice": "relaxed in r²SCAN", "primitive_cell_Å": ["0.0000 2.7221 -2.7221", "-2.7221 -2.7221 0.0000", "0.0000 2.7221 2.7221"], "atoms_Å": ["Si -2.0415 0.6805 -2.0416", "Si -0.6805 2.0416 2.0416"], "static_permittivity_in_r2SCAN_xx_yy_zz": [11.7, 11.7, 11.7], "supercells": {"small": {"atoms": 64, "nearest_image_Å": 10.9}, "main": {"atoms": 216, "nearest_image_Å": 16.3, "matrix": [[-3, -6, -3], [-3, 0, 3], [-3, 0, -3]], "k_point": [0.23, -0.23, -0.25]}, "large": {"atoms": 512, "nearest_image_Å": 21.8}}}, "run_times": ["search of many r²SCAN relaxations, four at a time, in the small cell, 11 runs (64 to 65 atoms): 690 to 1,247 s each on 16 vCPUs (AMD EPYC).", "r²SCAN relaxation, in the main cell, 36 runs: 70 to 673 s each on 8 vCPUs (AMD EPYC, Intel Xeon).", "HSE06 band edges, in the primitive cell (2 atoms): 7 s on 32 vCPUs (AMD EPYC).", "r²SCAN band edges, in the primitive cell, 2 runs (2 atoms): 6 to 14 s each on 32 vCPUs (AMD EPYC).", "HSE06 relaxation, in the main cell, 14 runs: 7 to 20 s each on one H100.", "r²SCAN single point, in the main cell on 2×2×2 k-points, 22 runs: 87 to 384 s each on 16 vCPUs (AMD EPYC, Intel Xeon).", "r²SCAN single point, in the main cell, 9 runs: 66 to 279 s each on 8 vCPUs (AMD EPYC, Intel Xeon).", "r²SCAN relaxation, in the large cell: 113 s on 32 vCPUs (AMD EPYC).", "r²SCAN relaxation, in the large cell, 3 runs: 12 to 23 s each on one H100."]}